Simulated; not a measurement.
{"formula": "C12H14Cl4N2O2U", "space_group": "P-1", "property": "magnetic ground state among collinear orders", "method": {"name": "r²SCAN+rVV10", "program": "dft", "known_error": "On compounds of Ce, Yb and the actinides in our tests, it told rightly whether a magnet has a net moment or is an antiferromagnet in 29 of 41, and gave moments to 30 of 43 that have no magnetic order. Its competing phases and elements may have used any of our builds. Put on one zero, their energies agreed within 0.13 meV per atom in nine of ten, but about one magnetic run in fifty ended in another state."}, "notes": ["The values leave out spin–orbit coupling.", "In a crystal of molecules, the gap in r²SCAN+rVV10 was typically 35 to 45% narrower than by G₀W₀ in our tests.", "With spin–orbit coupling a gap in r²SCAN+rVV10 is usually too narrow, so it needn't be nearer the real one than the gap without."], "structure": {"cell": {"a": 6.857, "b": 8.209, "c": 8.556, "alpha": 83.5, "beta": 71.83, "gamma": 65.57}, "sites": [["N", "2i", 0.4743, 0.2853, 0.7783], ["H", "2i", 0.0832, 0.4886, 0.6483], ["H", "2i", 0.0964, 0.7938, 0.5612], ["H", "2i", 0.1953, 0.318, 0.4969], ["H", "2i", 0.2986, 0.5095, 0.9309], ["H", "2i", 0.3453, 0.9355, 0.3766], ["H", "2i", 0.3792, 0.2225, 0.8539], ["H", "2i", 0.4689, 0.3295, 0.2392], ["U", "1a", 0, 0, 0], ["C", "2i", 0.1141, 0.4626, 0.5183], ["C", "2i", 0.2262, 0.723, 0.4524], ["C", "2i", 0.2614, 0.5504, 0.4134], ["C", "2i", 0.3608, 0.8034, 0.3539], ["C", "2i", 0.4343, 0.4638, 0.2737], ["C", "2i", 0.4348, 0.4506, 0.8213], ["O", "2i", 0.2148, 0.7961, 0.0321], ["Cl", "2i", 0.1654, 0.1924, 0.1163], ["Cl", "2i", 0.2614, 0.0176, 0.7015]], "relaxed_in": "r²SCAN+rVV10", "starting_structure": "a measured one from the Crystallography Open Database"}, "values": {"magnetic_order": "none", "kind_of_order_is_decided_in_this_method": true, "net_moment_μB_per_formula_unit": 0.0}, "ground_state": {"method": "r²SCAN+rVV10", "program": "dft", "energy_above_hull_meV_per_atom": 145}, "notes_on_the_results": {"notes": ["No moments survive from a start with parallel spins."]}}